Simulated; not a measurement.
{"formula": "Ce2Ni2Zn", "space_group": "Immm", "property": "plasma frequency and Fermi velocity", "method": {"name": "r²SCAN", "program": "The DFT code and BoltzTraP2 26.3.1", "known_error": "In our tests on 28 metals, its plasma frequencies missed the measured ones by 13% in the median and were mostly too high, most of all in the magnets Fe and FeSn, at 1.7 and 2.6 times the measured."}, "notes": ["BoltzTraP2 interpolated the bands from 6917 irreducible k-points. The sums over the Fermi surface are at 300 K, without spin–orbit coupling, averaged over magnetic domains. The plasma frequency is Drude's, unscreened. All electrons are taken to have one mean free path λ, which isn't calculated. Correlations that make electrons heavier are left out.", "These are the figures of the magnetic order that is given, and can change much with that order.", "Where Ce's 4f states lie at the Fermi level, their correlation can make the real velocity and plasma frequency far lower.", "The remaining notes are on the crystal's structure and ground state.", "r²SCAN leaves the 4f electron of trivalent Ce at the Fermi level, which can make an insulator a metal. A partly filled 4f shell has several states in r²SCAN, and a calculation can end in one that is up to 0.1 eV per atom above the lowest.", "r²SCAN can give a metal moments that are too large, or that the real one lacks, and can choose the wrong order."], "values": {"plasma_frequency_eV": 1.62, "rms_fermi_velocity_1e5_m_per_s": 1.3, "resistivity_times_mean_free_path_1e-16_ohm_m2": 28.7, "lowest_plasma_frequency_eV": 1.48, "highest_plasma_frequency_eV": 1.79, "resistivity_times_mean_free_path_along_best_axis_1e-16_ohm_m2": 25.0, "resistivity_times_mean_free_path_along_worst_axis_1e-16_ohm_m2": 31.9}, "structure": {"cell": {"a": 4.4, "b": 5.407, "c": 7.844}, "sites": [["Ce", "4i", 0, 0, 0.2994], ["Ni", "4g", 0, 0.2586, 0], ["Zn", "2b", 0, 0.5, 0.5]], "relaxed_in": "r²SCAN", "starting_structure": "a calculated one from the Materials Project"}, "ground_state": {"method": "r²SCAN", "program": "dft", "energy_above_hull_meV_per_atom": 71, "magnetic_order": "antiferromagnetic"}, "notes_on_the_results": {"notes": ["The plasma frequency is 1.79 eV along a, 1.58 along b and 1.48 along c, with a root mean square of 1.62. On their own k-mesh, these sums have 1.11 states per eV and atom at the Fermi level.", "The resistivity times λ is 25.0 × 10⁻¹⁶ Ω m² along a, 30.1 along b and 31.9 along c, with a harmonic mean of 28.7."]}, "run_times": {"this_property": ["r²SCAN single point with band energies, 25 runs (10 atoms, 576 k-points, spin-polarised): from 2.1 min (bands at 111 k-points) to 3.4 min (bands at 576 k-points) on 16 vCPUs (AMD EPYC), summing to 67 min.", "BoltzTraP2, band interpolation and Boltzmann transport, 4 runs (10 atoms, 20 bands): from 6 s (111 irreducible k-points) to 32 s (2,444 irreducible k-points) on 4 vCPUs (AMD EPYC), summing to 52 s.", "BoltzTraP2, band interpolation and Boltzmann transport (10 atoms, 20 bands, 6,917 irreducible k-points): 1.8 min on 32 vCPUs (AMD EPYC).", "Together these used 19 vCPU-hours."]}}